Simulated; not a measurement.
{"formula": "Ca2SiB2O7", "space_group": "P-42_1m", "property": "point defect", "of": {"defect": "P on Si's site"}, "method": {"name": "HSE06 supercell at one k-point, with the atoms held where r²SCAN left them after a search in PBEsol, and corrected for its size", "program": "VASP 6.6.1, with our DFT code for the band gap and the permittivities, and pydefect 0.10.1 for the correction"}, "notes": ["Charges from +1 to −3 were calculated, in a supercell of 96 atoms whose images lie 10.0 Å apart. There, at one mean-value k-point, away from Γ, VASP relaxed 17 defect structures with PBEsol, and then, with r²SCAN, the best at each charge that the defect held. A relaxation stops, often at its first step in the second functional, once it is predicted to gain under 4 meV more in the first or 8 meV in the second, and that gain is counted. One that runs out of steps may have up to 50 meV left. The size correction (after Kumagai and Oba) uses a static permittivity of 7.6 to 9.4 by axis.", "Only the nearest neighbours are listed, so longer bonds may be left out.", "The remaining notes are on the crystal's structure and ground state.", "The gap in r²SCAN is typically 20 to 30% too narrow, by our tests."], "caution": "Some of these results are doubtful; see the notes after them.", "values": {"host_band_gap_eV": 7.72, "stable_charges": [1, -1, -3], "further_charges_may_be_stable": true, "transition_levels": [{"charges": "+1/-1", "above_valence_band_eV": 5.48, "below_conduction_band_eV": 2.24}, {"charges": "-1/-3", "above_valence_band_eV": 6.87, "below_conduction_band_eV": 0.85}]}, "structure": {"cell": {"a": 7.103, "c": 4.806}, "sites": [["Ca", "4e", 0.1604, 0.6604, 0.4895], ["Si", "2a", 0, 0, 0], ["B", "4e", 0.3671, 0.8671, 0.0381], ["O", "2c", 0, 0.5, 0.8413], ["O", "4e", 0.3559, 0.8559, 0.7513], ["O", "8f", 0.0788, 0.1763, 0.813]], "relaxed_in": "r²SCAN", "starting_structure": "a measured one from the Crystallography Open Database"}, "ground_state": {"method": "r²SCAN", "program": "our DFT code", "energy_above_hull_meV_per_atom": 0, "magnetic_order": "none"}, "notes_on_the_results": {"notes": ["VASP then ran HSE06 on five of the defect's structures and on the perfect cell, with the atoms held. Those are the states that were stable in r²SCAN or might become so, and the hybrid hasn't tested any other charge. The valence-band top is the perfect cell's highest level, moved by r²SCAN's step from its k-point to the true top, and the gap of 7.7 eV is HSE06's by our DFT code.", "As the Fermi level rises through the gap, the defect's charge goes from +1 to −1, then −3. (+1/−1) lies 5.48 eV above the valence-band top and 2.24 eV below the conduction-band bottom. It takes more than one electron at once (negative U), and there the charge 0 lies 0.70 eV higher. (−1/−3) lies 6.87 eV above the valence-band top and 0.85 eV below the conduction-band bottom. It takes more than one electron at once, but there the charge −2 lies 0.10 eV higher, so near that a negative U isn't shown.", "Counting from the valence-band top, the study from r²SCAN's energies, in the same gap, has (+1/−1) at 5.53 eV; (−1/−2) at 6.80 eV; (−2/−3) at 6.81 eV.", "At a charge of +1, it has 4 O at 1.54 Å, where Si had 4 O at 1.64 Å. At a charge of −1, it has 4 O at 1.71 Å, where Si had 4 O at 1.64 Å, and lies 0.5 Å off the site. At a charge of −3, it has 3 O at 1.75 to 1.86 Å, where Si had 4 O at 1.64 Å (of which 1 O is now 2.66 Å away), and lies 0.9 Å off the site, and one O atom has moved 1.0 Å off its site.", "HSE06 often makes so wide a gap too narrow, by a few tenths of an eV or, in the widest, by over 2 eV, so levels may lie further from one edge or both than is given, and one just inside the true gap may be missed."], "on_the_method": {"known_error": "Twenty donors' levels were 0.13 eV from measured ones on average, but the eight deeper than 0.1 eV were 0.3 off and the worst 1.2."}}, "run_times": {"this_property": ["Our DFT code, r²SCAN single point (24 atoms, 48 k-points): 16 s on 4 vCPUs (Intel Xeon).", "Our DFT code, HSE06 single point with band energies (24 atoms, 36 k-points, bands at 1 k-point): 24 s on 16 vCPUs (AMD EPYC).", "Our DFT code, r²SCAN single point with band energies (24 atoms, 108 k-points, bands at 4 k-points): 21 s on 4 vCPUs (Intel Xeon).", "Our DFT code, r²SCAN DFPT Γ-point phonons, permittivity and Born charges with their ground state (24 atoms, 48 k-points, further k-points of its own for the field's response): 52 s on 16 vCPUs (AMD EPYC).", "pydefect, finite-size charge corrections, 22 runs: 1 to 2 s each on 4 vCPUs (AMD EPYC), summing to 34 s.", "Its runs, timed or not, include those on the perfect crystal, and the semilocal search for the defect's structures."]}}